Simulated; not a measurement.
{"formula": "Li2Al2Te3Se", "space_group": "C2", "property": "relaxed structure and formation energy", "method": {"name": "r²SCAN+rVV10", "program": "dft"}, "notes": ["A learned potential took the relaxation's first steps, and DFT finished it. No distortion of lower symmetry was looked for, except any that an order of spins or orbitals brings, so the crystal may be unstable against one.", "The values with spin–orbit coupling rest on a further run, with no atom moved. All the others leave it out.", "The hull is built from a list of measured and predicted phases of these elements, in the same method. Most of those were relaxed by a learned potential and then loosely by DFT, which in a few left the potential's cell as it was.", "A label such as Te1 counts that element's sites, in the structure's order.", "The formation energy is relative to bcc Li, fcc Al, trigonal Te and trigonal Se.", "Our list of phases has no other structure of this formula, so none was compared.", "The gap in r²SCAN+rVV10 is typically 20 to 30% too narrow, by our tests.", "With spin–orbit coupling a gap in r²SCAN+rVV10 is usually too narrow, so it needn't be nearer the real one than the gap without."], "structure": {"cell": {"a": 12.931, "b": 6.276, "c": 6.175, "beta": 117.28}, "sites": [["Li", "4c", 0.1144, 0, 0.8474], ["Al", "4c", 0.1215, 0.5286, 0.3821], ["Te", "2a", 0, 0.291, 0], ["Te", "4c", 0.2498, 0.2726, 0.7392], ["Se", "2b", 0, 0.7406, 0.5]], "relaxed_in": "r²SCAN+rVV10", "before_relaxation": {"source": "a calculated one from the Open Quantum Materials Database", "space_group": "C2", "cell": {"a": 13.009, "b": 6.313, "c": 6.231, "beta": 117.09}, "sites": [["Li", "4c", 0.1157, 0, 0.8504], ["Al", "4c", 0.1214, 0.5297, 0.382], ["Te", "2a", 0, 0.2929, 0], ["Te", "4c", 0.2488, 0.2732, 0.7384], ["Se", "2b", 0, 0.7442, 0.5]]}}, "values": {"formation_energy_eV_per_atom": -0.924, "energy_above_hull_meV_per_atom": 8, "cohesive_energy_eV_per_atom": 3.54, "band_gap_eV": 2.71, "gap_is_direct": true, "least_direct_gap_eV": 2.71, "density_g_per_cm3": 3.95, "volume_Å3_per_atom": 27.84, "magnetic_order": "none", "formation_energy_with_spin_orbit_eV_per_atom": -0.917, "band_gap_with_spin_orbit_eV": 2.54, "least_direct_gap_with_spin_orbit_eV": 2.54, "dimensions_of_bonding": 3, "is_polar": true, "nearest_neighbours_Å": {"Al–Se": 2.41, "Li–Se": 2.56, "Al–Te": 2.61}, "neighbours": {"Li": "1 Se at 2.56 Å and 3 Te (2 at 2.74 and 1 at 2.77 Å) [LiSeTe₃ tetrahedron, angles 100 to 121°]", "Al": "1 Se at 2.41 Å and 3 Te (1 at 2.61 and 2 at 2.62 Å) [AlSeTe₃ tetrahedron, angles 106 to 112°]", "Te1": "2 Al at 2.62 Å and 2 Li at 2.77 Å", "Te2": "2 Al at 2.61 and 2.62 Å and 2 Li at 2.74 Å", "Se": "2 Al at 2.41 Å and 2 Li at 2.56 Å"}, "shortest_distances_of_other_pairs_Å": {"Li–Li": 3.94}, "lowest_mixture_of_other_formulas": [{"formula": "LiAlTe2", "space_group": "I-42d", "share_of_atoms": 0.75, "formation_energy_eV_per_atom": -0.826, "structure_is_from": "the Materials Project"}, {"formula": "LiAlSe2", "space_group": "Pna2_1", "share_of_atoms": 0.25, "formation_energy_eV_per_atom": -1.247, "structure_is_from": "the Materials Project"}], "energy_above_that_mixture_meV_per_atom": 8}, "notes_on_the_results": {"notes": ["Through its 3 Te and 1 Se, Li shares corners with 4 Li (Li–Se/Te–Li 98 to 108°) and 8 Al. Through its 3 Te and 1 Se, Al shares corners with 8 Li and 4 Al (Al–Se/Te–Al 111 to 113°).", "No moments survive from a start with parallel spins.", "The band gap is direct, at Γ."], "on_the_method": {"known_error": "On compounds with a large volume per atom in our tests, it missed measured formation enthalpies by 0.06 eV per atom and volumes by 1.7% on average. Its competing phases and elements may have used any of our builds. Put on one zero, their energies agreed within 0.13 meV per atom in nine of ten, but about one magnetic run in fifty ended in another state."}}, "run_times": {"relaxation_and_ground_state": ["The learned potential PET-MAD, first guess at the structure, which DFT may not use (8 atoms): 12 s on 4 vCPUs (AMD EPYC).", "r²SCAN+rVV10 single point, 3 runs (8 atoms): from 13 s (30 k-points) to 31 s (180 k-points) on 4 vCPUs (Intel Xeon), summing to 68 s.", "r²SCAN+rVV10 relaxation (8 atoms, 48 k-points, 6 steps): 24 s on 4 vCPUs (Intel Xeon).", "r²SCAN+rVV10 single point with band energies (8 atoms, 48 k-points, bands at 106 k-points): 12 s on 16 vCPUs (Intel Xeon).", "r²SCAN+rVV10 single point with band energies (8 atoms, 48 k-points, bands at 5 k-points): 17 s on 4 vCPUs (Intel Xeon).", "r²SCAN+rVV10+SOC single point with band energies, 2 runs (8 atoms, 30 k-points): 11 s (bands at 11 k-points) and 26 s (with a search for the band edges over many further k-points) on 16 vCPUs (Intel Xeon).", "Together these used 21 vCPU-minutes."]}}